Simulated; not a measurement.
{"formula": "Bi2AsSe", "space_group": "R-3m", "property": "plasma frequency and Fermi velocity", "method": {"name": "r²SCAN+rVV10", "program": "The DFT code and BoltzTraP2 26.3.1", "known_error": "In our tests on 28 metals, its plasma frequencies missed the measured ones by 13% in the median and were mostly too high, most of all in the magnets Fe and FeSn, at 1.7 and 2.6 times the measured."}, "notes": ["BoltzTraP2 interpolated the bands from 564 irreducible k-points. The sums over the Fermi surface are at 300 K, without spin–orbit coupling. The plasma frequency is Drude's, unscreened. All electrons are taken to have one mean free path λ, which isn't calculated. Correlations that make electrons heavier are left out."], "structure": {"cell": {"a": 4.084, "c": 22.538}, "sites": [["Bi", "6c", 0, 0, 0.2536], ["As", "3a", 0, 0, 0], ["Se", "3b", 0, 0, 0.5]], "relaxed_in": "r²SCAN+rVV10", "starting_structure": "a calculated one from the Alexandria database"}, "values": {"plasma_frequency_eV": 7.12, "rms_fermi_velocity_1e5_m_per_s": 10.7, "resistivity_times_mean_free_path_1e-16_ohm_m2": 11.2, "lowest_plasma_frequency_eV": 6.17, "highest_plasma_frequency_eV": 8.7, "resistivity_times_mean_free_path_along_best_axis_1e-16_ohm_m2": 7.95, "resistivity_times_mean_free_path_along_worst_axis_1e-16_ohm_m2": 14.0}, "ground_state": {"method": "r²SCAN+rVV10", "program": "dft", "energy_above_hull_meV_per_atom": 97, "magnetic_order": "none"}, "notes_on_the_results": {"notes": ["The plasma frequency is 6.17 eV in the ab plane and 8.70 along c, with a root mean square of 7.12. On their own k-mesh, these sums have 0.46 states per eV and atom at the Fermi level.", "The resistivity times λ is 14.0 × 10⁻¹⁶ Ω m² in the ab plane and 7.95 along c, with a harmonic mean of 11.2."]}, "run_times": {"this_property": ["r²SCAN+rVV10 single point with band energies, 2 runs (4 atoms, 400 k-points): 13 s (bands at 80 k-points) and 14 s (bands at 213 k-points) on 4 vCPUs (AMD EPYC).", "r²SCAN+rVV10 single point with band energies, 3 runs (4 atoms, 400 k-points): from 9 s to 10 s (both of those: bands at 320 k-points) on 16 vCPUs (AMD EPYC), summing to 29 s.", "BoltzTraP2, band interpolation and Boltzmann transport, 3 runs (4 atoms, 4 bands): from 9 s (80 irreducible k-points) to 11 s (564 irreducible k-points) on 4 vCPUs (AMD EPYC), summing to 30 s.", "Together these used 12 vCPU-minutes."]}}